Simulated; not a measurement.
{"material": "amorphous SiO₂/largely crystalline HfO₂ with an oxide layer of 75% Y and 25% Ge", "family": "dipole layers between amorphous silica and largely crystalline hafnia", "design": {"dopant": "Y", "codopant": "Ge", "share": 25}, "added_cations_1e14_per_cm2": {"Ge": 1.81, "Y": 5.44}, "method": "Learned potentials made this structure. NEP89 quenched the two films, and PET-MAD relaxed them, and then, with every mass set to 25 u, melted the middle of the stack at 5000 K, held it at 3200 K for 4.5 ps, cooled it to 1400 K in 9 ps and then to 100 K, and relaxed it. r²SCAN at 500 eV (PAW, Γ point, dipole correction) then relaxed it for up to 12 steps, towards 0.12 eV/Å. Atoms tagged 0 stayed where the potentials put them, and those tagged 2 moved as one body. The undoped stacks' and crystalline oxides' values were calculated beforehand in the DFT code, with the same PAW files. A threshold shift is the vacuum step of a blank, which is the same stack with a layer of HfO₂, less this stack's.", "check_against_measurements": "This method missed its check: for six elements, differences between mean shifts were 0.32 V off, where 0.25 was allowed and predicting no change gives 0.44. That supports a large change's direction, and not its size. The other quantities are unchecked. No measured shift was compared for Ge. Measured with Y alone, in other stacks: −0.14 V for 0.1 nm of its oxide, and −0.22 V for 0.7 nm (Zheng et al., IEEE Transactions on Electron Devices, 2022).", "limits": "There is no silicon channel, gate metal or fixed charge, and the layer was put at the interface by hand. The potentials have no explicit long-range electrostatics. PET-MAD's energies favour large dipoles more than r²SCAN's do, so it probably exaggerates differences between layers. The slab's free faces can set its gap. The melt's height is fixed by an assumed volume for each oxide, which the added thickness mostly repeats.", "note": "This is one small glass. Its step scatters from glass to glass by 0.6 to 1.2 V, depending on the layer, so only the mean of many is a prediction. A state's shares are as the DFT code divides it among the atoms, and another division would give other shares.", "zero_of_the_shifts": "The blank only adds HfO₂ to HfO₂, which should shift nothing, yet its vacuum step lies 0.26 ± 0.05 V from that of the stack with no layer, for an unknown cause. So the zero of these shifts is unsure by about that much, and those from the blank were mostly more negative than the measured ones.", "threshold_shift_of_all_cells_V": {"mean": -0.322, "standard_error": 0.075, "cells": 128, "mean_from_the_stack_with_no_layer": -0.057}, "r2SCAN": {"vacuum_step_hafnia_less_silica_eV": -1.508, "slab_gap_eV": 4.223, "highest_filled_state_shares": {"O": 0.94, "Si": 0.02, "Hf": 0.01, "Ge": 0.0, "Y": 0.02}, "lowest_empty_state_shares": {"O": 0.4, "Si": 0.0, "Hf": 0.59, "Ge": 0.0, "Y": 0.01}, "threshold_shift_V": 0.741, "largest_force_left_eV_per_angstrom": 0.199, "dopants": {"Ge": {"effective_coordination_number": 3.97, "oxygen_bond_angstrom": 1.766, "share_of_its_oxygens_on_Si": 0.25, "share_of_its_oxygens_on_Hf": 0.62}, "Y": {"effective_coordination_number": 5.11, "oxygen_bond_angstrom": 2.28, "share_of_its_oxygens_on_Si": 0.4, "share_of_its_oxygens_on_Hf": 0.73}}, "Si_O_Si_bridges": 41, "oxygens_on_one_Si": 14, "O_O_bonds": 0}, "structure_from_the_learned_potentials": {"cell_angstrom": [10.5, 10.5, 29.0], "elements": "O Si Si O O Si Si O O Si O O O O O O Si Si O O O O O Si O O O O O Si O O Si Si Si O O O O O Si O Si O O Si O Si O O O O O O Si Si Si O Si O Si O O O O O Si Si Si O O O O O Hf O O O O O Hf O Hf O Hf O O O O Hf O O O O O Hf O Hf Hf O Hf O O Hf Hf O O O O Hf O O Hf O O Hf Hf O Hf Hf O Hf Hf O O O Hf O O O O Hf O Hf O O Hf Hf O O O O O O O Ge O Y Y Y O Y Y O O O O O O Ge O Y O O O", "tags": "100010010110110111110011000011111010011100101100100110011100101100100111222212212121221211222221122221211212112212211212111111212112211222111111111111111111111111111", "positions_angstrom": [[1.485, 3.768, 10.603], [0.858, 0.258, 6.499], [0.683, 7.931, 6.151], [0.767, 7.976, 7.781], [8.92, 8.822, 14.566], [5.648, 7.048, 6.406], [1.409, 3.101, 6.564], [7.672, 8.871, 16.738], [6.904, 7.275, 5.353], [4.737, 1.34, 10.603], [4.55, 10.157, 10.894], [8.52, 2.298, 8.026], [6.362, 9.176, 9.444], [3.679, 3.523, 15.944], [2.857, 6.079, 7.871], [4.2, 7.618, 9.427], [1.715, 7.958, 11.458], [5.165, 3.16, 16.494], [8.534, 7.715, 11.105], [1.621, 6.321, 11.138], [10.346, 3.455, 6.306], [1.143, 9.414, 5.617], [0.67, 4.535, 13.014], [9.513, 8.995, 11.129], [4.306, 6.373, 5.75], [8.108, 4.556, 6.805], [7.948, 8.412, 7.438], [8.141, 2.042, 5.553], [8.757, 10.272, 11.707], [7.375, 2.433, 9.256], [6.244, 9.525, 14.797], [2.9, 8.21, 12.453], [5.584, 6.174, 11.87], [8.178, 8.204, 5.817], [8.567, 1.35, 11.958], [1.36, 10.481, 8.022], [1.685, 6.778, 5.623], [3.323, 1.841, 9.926], [8.244, 2.17, 10.584], [1.926, 8.734, 10.031], [8.206, 0.493, 6.107], [6.148, 6.028, 7.554], [7.485, 8.444, 15.122], [6.993, 0.261, 7.202], [9.706, 5.243, 11.044], [5.086, 8.677, 10.342], [1.627, 2.932, 8.151], [8.802, 3.104, 6.63], [9.978, 9.398, 9.621], [5.395, 8.51, 7.135], [6.852, 3.969, 9.056], [5.088, 5.498, 13.253], [4.683, 5.642, 10.653], [9.749, 0.4, 6.621], [2.838, 5.842, 6.277], [2.53, 3.189, 9.473], [8.411, 6.163, 10.723], [7.123, 5.625, 11.588], [6.639, 9.308, 7.87], [1.596, 1.596, 5.931], [0.763, 4.96, 11.421], [2.412, 4.269, 5.991], [5.566, 7.854, 11.718], [5.984, 1.572, 9.519], [9.667, 7.594, 5.628], [8.064, 9.692, 5.112], [3.834, 5.953, 9.259], [0.899, 9.18, 8.872], [7.376, 5.182, 8.122], [8.247, 6.099, 9.109], [9.983, 2.022, 12.458], [3.642, 4.301, 9.146], [4.608, 6.664, 22.077], [4.278, 8.413, 23.888], [3.129, 10.164, 23.462], [7.087, 4.914, 23.841], [8.596, 4.474, 19.931], [9.531, 8.416, 23.885], [7.13, 10.167, 21.882], [5.811, 1.873, 15.713], [0.466, 1.414, 22.355], [9.235, 5.82, 16.295], [5.722, 4.913, 22.363], [1.434, 0.142, 17.31], [3.132, 3.163, 23.459], [1.835, 4.919, 23.838], [3.425, 5.74, 19.5], [7.135, 6.658, 21.88], [5.969, 4.382, 15.663], [4.862, 10.263, 19.45], [4.606, 3.164, 22.069], [4.604, 10.166, 22.077], [9.857, 6.667, 22.072], [1.833, 1.414, 23.828], [9.53, 4.919, 23.888], [8.385, 10.244, 19.896], [3.73, 7.896, 15.31], [8.386, 6.664, 23.465], [5.72, 1.416, 22.366], [9.528, 1.41, 23.883], [8.384, 3.165, 23.47], [0.075, 6.682, 18.419], [1.88, 3.168, 21.875], [10.33, 3.183, 19.619], [7.216, 5.787, 16.73], [7.136, 3.164, 21.883], [3.146, 0.761, 19.576], [9.856, 3.168, 22.079], [8.515, 1.878, 19.76], [8.752, 2.895, 16.223], [9.85, 10.164, 22.067], [7.089, 8.414, 23.834], [9.027, 6.5, 19.861], [1.88, 10.161, 21.874], [1.884, 6.663, 21.875], [7.025, 3.194, 19.539], [5.284, 6.493, 19.294], [4.275, 1.418, 23.887], [2.802, 9.236, 16.528], [3.132, 6.663, 23.463], [0.692, 8.419, 20.339], [1.342, 10.191, 19.329], [1.774, 6.814, 19.682], [3.032, 10.416, 15.0], [0.483, 5.135, 20.299], [7.525, 3.795, 17.551], [0.471, 4.918, 22.36], [2.595, 8.482, 18.662], [1.837, 8.416, 23.832], [0.12, 2.695, 15.15], [6.803, 10.462, 18.672], [8.384, 10.163, 23.464], [7.086, 1.418, 23.842], [6.451, 0.053, 16.6], [5.287, 8.381, 20.139], [4.277, 4.91, 23.882], [0.47, 8.417, 22.357], [5.718, 8.415, 22.363], [4.612, 10.021, 17.428], [5.604, 1.592, 20.275], [5.726, 4.714, 20.229], [7.444, 1.563, 13.051], [9.842, 10.005, 18.621], [0.503, 1.359, 20.28], [1.808, 3.26, 18.823], [0.342, 6.454, 16.637], [5.203, 6.243, 17.328], [4.109, 5.822, 15.343], [6.159, 3.116, 13.503], [9.848, 9.757, 16.39], [4.952, 2.075, 12.015], [4.217, 9.346, 13.641], [3.613, 3.04, 19.88], [6.881, 6.944, 15.099], [10.098, 3.094, 17.649], [0.877, 8.094, 16.233], [1.667, 5.36, 16.311], [0.292, 8.517, 12.008], [5.135, 2.996, 18.112], [10.038, 3.32, 13.607], [8.435, 3.736, 14.304], [1.66, 3.09, 16.69], [7.375, 6.446, 18.652], [8.436, 8.319, 20.278], [8.328, 0.999, 16.349]]}, "structure_after_r2SCAN": {"cell_angstrom": [10.5, 10.5, 29.0], "elements": "O Si Si O O Si Si O O Si O O O O O O Si Si O O O O O Si O O O O O Si O O Si Si Si O O O O O Si O Si O O Si O Si O O O O O O Si Si Si O Si O Si O O O O O Si Si Si O O O O O Hf O O O O O Hf O Hf O Hf O O O O Hf O O O O O Hf O Hf Hf O Hf O O Hf Hf O O O O Hf O O Hf O O Hf Hf O Hf Hf O Hf Hf O O O Hf O O O O Hf O Hf O O Hf Hf O O O O O O O Ge O Y Y Y O Y Y O O O O O O Ge O Y O O O", "tags": "100010010110110111110011000011111010011100101100100110011100101100100111222212212121221211222221122221211212112212211212111111212112211222111111111111111111111111111", "positions_angstrom": [[1.585, 3.909, 10.499], [0.858, 0.258, 6.499], [0.683, 7.931, 6.151], [0.767, 7.976, 7.781], [9.262, 9.379, 14.18], [5.648, 7.048, 6.406], [1.409, 3.101, 6.564], [8.036, 9.261, 16.342], [6.904, 7.275, 5.353], [4.794, 1.374, 10.553], [4.58, 10.191, 10.837], [8.52, 2.298, 8.026], [6.384, 9.182, 9.434], [3.971, 3.861, 15.781], [2.857, 6.079, 7.871], [4.19, 7.643, 9.386], [1.792, 8.09, 11.462], [5.505, 3.588, 16.228], [8.585, 7.725, 11.133], [1.724, 6.45, 11.16], [10.346, 3.455, 6.306], [1.143, 9.414, 5.617], [0.923, 4.527, 12.915], [9.535, 9.03, 11.124], [4.306, 6.373, 5.75], [8.108, 4.556, 6.805], [7.948, 8.412, 7.438], [8.141, 2.042, 5.553], [8.712, 10.325, 11.582], [7.382, 2.446, 9.236], [6.553, 9.906, 14.443], [2.992, 8.414, 12.419], [5.655, 6.238, 11.787], [8.178, 8.204, 5.817], [8.675, 1.401, 11.893], [1.36, 10.481, 8.022], [1.685, 6.778, 5.623], [3.366, 1.894, 9.94], [8.226, 2.264, 10.586], [1.969, 8.816, 10.008], [8.206, 0.493, 6.107], [6.148, 6.028, 7.554], [7.851, 8.882, 14.715], [6.993, 0.261, 7.202], [9.814, 5.307, 11.048], [5.08, 8.695, 10.278], [1.627, 2.932, 8.151], [8.802, 3.104, 6.63], [9.973, 9.376, 9.596], [5.395, 8.51, 7.135], [6.852, 3.969, 9.056], [5.094, 5.604, 13.139], [4.841, 5.665, 10.528], [9.749, 0.4, 6.621], [2.838, 5.842, 6.277], [2.598, 3.234, 9.416], [8.487, 6.177, 10.73], [7.196, 5.626, 11.598], [6.639, 9.308, 7.87], [1.596, 1.596, 5.931], [0.897, 5.072, 11.37], [2.412, 4.269, 5.991], [5.621, 7.902, 11.636], [6.008, 1.561, 9.444], [9.667, 7.594, 5.628], [8.064, 9.692, 5.112], [3.902, 5.961, 9.198], [0.899, 9.18, 8.872], [7.376, 5.182, 8.122], [8.262, 6.084, 9.122], [10.178, 1.988, 12.24], [3.745, 4.298, 9.062], [5.051, 7.176, 21.71], [4.721, 8.925, 23.521], [3.572, 10.675, 23.095], [7.53, 5.426, 23.474], [9.036, 4.991, 19.585], [9.974, 8.928, 23.518], [7.572, 10.679, 21.515], [6.114, 2.286, 15.438], [0.908, 1.926, 21.988], [9.611, 6.355, 15.936], [6.165, 5.425, 21.996], [1.9, 0.774, 16.989], [3.575, 3.675, 23.092], [2.277, 5.431, 23.471], [3.855, 6.27, 19.106], [7.578, 7.17, 21.513], [6.271, 4.806, 15.4], [5.289, 10.773, 19.132], [5.048, 3.676, 21.702], [5.047, 10.678, 21.71], [10.299, 7.179, 21.705], [2.276, 1.926, 23.461], [9.973, 5.431, 23.521], [8.836, 10.747, 19.492], [4.094, 8.325, 15.096], [8.828, 7.176, 23.098], [6.163, 1.928, 22.0], [9.971, 1.921, 23.516], [8.826, 3.677, 23.103], [0.495, 7.173, 18.053], [2.323, 3.68, 21.508], [10.771, 3.697, 19.252], [7.574, 6.284, 16.33], [7.578, 3.676, 21.517], [3.567, 1.27, 19.242], [10.299, 3.68, 21.713], [8.929, 2.385, 19.344], [9.089, 3.273, 16.017], [10.293, 10.676, 21.7], [7.532, 8.925, 23.467], [9.433, 7.02, 19.459], [2.323, 10.673, 21.508], [2.327, 7.175, 21.508], [7.448, 3.712, 19.205], [5.737, 7.014, 18.932], [4.717, 1.93, 23.521], [3.17, 9.684, 16.212], [3.575, 7.175, 23.096], [1.107, 8.92, 19.976], [1.76, 10.694, 19.001], [2.189, 7.303, 19.316], [3.392, 10.869, 14.68], [0.955, 5.627, 19.93], [7.936, 4.333, 17.24], [0.914, 5.43, 21.994], [2.97, 9.005, 18.296], [2.28, 8.928, 23.465], [0.398, 2.55, 14.921], [7.203, 10.886, 18.324], [8.826, 10.675, 23.097], [7.529, 1.93, 23.476], [6.781, 0.424, 16.249], [5.695, 8.884, 19.793], [4.719, 5.421, 23.516], [0.912, 8.929, 21.99], [6.161, 8.927, 21.996], [4.974, 10.492, 17.127], [6.05, 2.09, 19.929], [6.152, 5.241, 19.875], [7.691, 1.734, 13.084], [10.287, 10.501, 18.21], [0.896, 1.851, 19.921], [2.227, 3.679, 18.463], [0.724, 6.964, 16.255], [5.609, 6.768, 16.98], [4.222, 6.184, 15.18], [6.372, 3.32, 13.31], [10.212, 10.32, 15.929], [5.124, 2.046, 11.972], [4.484, 9.679, 13.334], [4.031, 3.568, 19.524], [7.334, 7.357, 14.627], [10.554, 3.568, 17.282], [1.226, 8.655, 15.909], [2.085, 5.94, 15.916], [0.346, 8.62, 11.986], [5.585, 3.469, 17.838], [10.324, 3.26, 13.41], [8.818, 3.94, 14.088], [2.063, 2.979, 16.416], [7.791, 6.953, 18.278], [8.853, 8.835, 19.913], [8.598, 1.415, 16.173]]}, "run_times": ["melt and quench of 2 cells with the learned potential PET-MAD, 64 runs (165 atoms): 2,286 to 6,324 s each on 4 vCPUs (AMD EPYC, Intel Xeon).", "r²SCAN relaxation, 128 runs (165 atoms): 93 to 1,275 s each on 16 vCPUs (AMD EPYC, Intel Xeon).", "HSE06 single point, 4 runs (165 atoms): 415 to 929 s each on 16 vCPUs (AMD EPYC, Intel Xeon)."]}